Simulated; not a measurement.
{"formula": "BiSeI", "space_group": "Pnma", "property": "a U for most anions' p and metals' d shells, and the gap", "method": {"name": "ACBN0, starting from the crystal as relaxed in r²SCAN+rVV10", "program": "Octopus 16.4; Quantum ESPRESSO 7.5", "run_in": "PBEsol+U by ACBN0", "as_run": ["Octopus calculated a U, less its J, for each shell below, from its own orbitals and occupations by ACBN0, self-consistently in PBEsol, without spin or spin–orbit coupling and with no atom moved."], "by_quantity": ["band gap: PBEsol with ACBN0's U's"], "in_general": "ACBN0 gives most anions' p shells and most metals' filled or filling d shells a U, from their Hartree–Fock energy, self-consistently in PBEsol without spin–orbit coupling. Its orbitals aren't orthogonalised, which can change gaps by 1 eV. A magnet starts from its ground state's order, and its orbitals' states aren't searched. On 67 crystals, four magnetic, our tests missed measured gaps by 0.5 eV on average, and by up to 2.4. Octopus calculates the U's and the bands, and Quantum ESPRESSO checks the gap with the same U's. Our own scripts read the gaps from them."}, "notes": ["Octopus calculated a U, less its J, for each shell below, from its own orbitals and occupations by ACBN0, self-consistently in PBEsol, without spin or spin–orbit coupling and with no atom moved.", "The band edges were sought on the k-mesh, and at the ground state's own edges and nearest valleys."], "structure": {"cell": {"a": 8.795, "b": 4.226, "c": 10.663}, "sites": [["Bi", "4c", 0.1256, 0.25, 0.1285], ["Se", "4c", 0.3313, 0.25, 0.4511], ["I", "4c", 0.0152, 0.25, 0.6735]], "relaxed_in": "r²SCAN+rVV10", "starting_structure": "a measured one from the Crystallography Open Database"}, "values": {"band_gap_by_ACBN0_in_eV": 1.66, "mean_U_of_the_most_electronegative_anion's_p_shell_by_ACBN0_in_eV": 1.5}, "notes_on_the_results": {"notes": ["Hubbard U: Bi 5d 15.60, I 5p 1.48 and Se 4p 1.14 eV. No other shell gets one. A state counts towards a U by its share on that shell, so the U is smaller, often by half, where the shell's band mixes with another.", "Band gap: those U's give 1.66 eV (Quantum ESPRESSO, which checks it, gives 1.66 eV). It is indirect, and the least direct one is 1.67 eV. In plain PBEsol, on the same structure, the gap is 1.42 eV."]}, "run_times": {"this_calculation": ["Octopus, PBEsol ACBN0 self-consistent DFT+U ground state with a second run without U (12 atoms, 16 k-points, 26×52×64 real-space grid): 23 min on 16 vCPUs (AMD EPYC)."]}}